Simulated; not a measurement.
{"formula": "MgZnV4O10", "space_group": "Amm2", "property": "electric field gradients and quadrupole couplings", "method": {"name": "r²SCAN+U (U = 1 eV on V)", "program": "dft", "known_error": "In our tests on 74 crystals, none a known magnet or with a U, 83 quadrupole couplings lay typically 10% from the measured ones, but small ones can be far off, and in four salts with nearly degenerate d orbitals Fe's Mössbauer splittings were mostly 1.6 to 3 times too large."}, "notes": ["The gradients are for atoms at rest. Vzz is the tensor's principal value of largest size. A coupling is the size of eQVzz/h, for the isotope's tabulated quadrupole moment Q (Stone, IAEA, INDC(NDS)-0833, 2021). A site's number counts its element's sites in the structure's order.", "The gradients are those of the magnetic state, whose order, uneven filling of the orbitals or slight distortion can give a site a gradient or an asymmetry that the structure's symmetry forbids. Where it makes a site's atoms differ, the largest is given. An NQR line leaves out the hyperfine field of that order, which would split it.", "The remaining notes are on the crystal's structure and ground state.", "r²SCAN+U can choose the wrong magnetic order, or give one to a crystal that really has none.", "A U can give moments to a compound with one d electron that really has none, as it does the metal SrVO₃, and VO₂, whose ions really pair."], "caution": "Some of these results are doubtful; see the notes after them.", "structure": {"cell": {"a": 11.125, "b": 3.639, "c": 10.029}, "sites": [["Mg", "2a", 0, 0, 0], ["Zn", "2b", 0.5, 0, 0.2128], ["V", "4c", 0.1513, 0, 0.3089], ["V", "4c", 0.3466, 0, 0.9071], ["O", "2a", 0, 0, 0.4112], ["O", "2b", 0.5, 0, 0.8049], ["O", "4c", 0.1221, 0, 0.1503], ["O", "4c", 0.1723, 0, 0.8748], ["O", "4c", 0.3243, 0, 0.3437], ["O", "4c", 0.3781, 0, 0.0654]], "relaxed_in": "r²SCAN+U (U = 1 eV on V)", "starting_structure": "a calculated one from the Materials Project"}, "values": {"sites": {"Mg": {"Vzz_1e21_V_per_m2": -0.77, "asymmetry": 0.98, "isotope": "25Mg", "quadrupole_coupling_size_MHz": 3.72, "highest_NQR_line_MHz": 0.986}, "Zn": {"Vzz_1e21_V_per_m2": 1.9, "asymmetry": 0.8, "isotope": "67Zn", "quadrupole_coupling_size_MHz": 5.61, "highest_NQR_line_MHz": 1.53}, "V1": {"Vzz_1e21_V_per_m2": 7.64, "asymmetry": 0.04, "Vzz_axis": "towards a neighbouring O", "isotope": "51V", "quadrupole_coupling_size_MHz": 9.6, "highest_NQR_line_MHz": 2.06}, "V2": {"Vzz_1e21_V_per_m2": 7.95, "asymmetry": 0.13, "Vzz_axis": "towards a neighbouring O", "isotope": "51V", "quadrupole_coupling_size_MHz": 9.99, "highest_NQR_line_MHz": 2.14}, "O1": {"Vzz_1e21_V_per_m2": -4.71, "asymmetry": 0.39, "isotope": "17O", "quadrupole_coupling_size_MHz": 2.91, "highest_NQR_line_MHz": 0.85}, "O2": {"Vzz_1e21_V_per_m2": -0.78, "asymmetry": 0.71, "isotope": "17O", "quadrupole_coupling_size_MHz": 0.484, "highest_NQR_line_MHz": 0.134}, "O3": {"Vzz_1e21_V_per_m2": -1.14, "asymmetry": 0.23, "isotope": "17O", "quadrupole_coupling_size_MHz": 0.704, "highest_NQR_line_MHz": 0.209}, "O4": {"Vzz_1e21_V_per_m2": -2.87, "asymmetry": 0.65, "isotope": "17O", "quadrupole_coupling_size_MHz": 1.78, "highest_NQR_line_MHz": 0.499}, "O5": {"Vzz_1e21_V_per_m2": -2.59, "asymmetry": 0.73, "isotope": "17O", "quadrupole_coupling_size_MHz": 1.61, "highest_NQR_line_MHz": 0.445}, "O6": {"Vzz_1e21_V_per_m2": 2.47, "asymmetry": 0.42, "isotope": "17O", "quadrupole_coupling_size_MHz": 1.53, "highest_NQR_line_MHz": 0.445}}}, "ground_state": {"method": "r²SCAN+U", "program": "dft", "energy_above_hull_meV_per_atom": 25, "magnetic_order": "antiferromagnetic"}, "notes_on_the_results": {"notes": ["By Löwdin's projections, V1's d orbitals hold 3.26 electrons, and dxy + dx²−y² − (dxz + dyz)/2 − dz² is +0.39, with z along the axis of Vzz; V2's d orbitals hold 3.25 electrons, and dxy + dx²−y² − (dxz + dyz)/2 − dz² is +0.38, with z along the axis of Vzz. These counts move charge from anions to cations, so they compare only between sites with like neighbours, and to about 0.03 electron. A positive imbalance makes Vzz more positive, but uneven p orbitals, which aren't counted, often outweigh it.", "Where the asymmetry is near 1, Vzz's sign and axis say little.", "The remaining notes are on the crystal's structure and ground state.", "Learned potentials relaxed some other structures of this formula and put them higher, and DFT didn't calculate them, so one may still be lower.", "The electrons with a U may settle in several states, and this is the lowest that a search found in this cell."]}, "run_times": {"this_property": ["r²SCAN+U single point with electric field gradients (16 atoms, 192 k-points, spin-polarised): 46 s on 16 vCPUs (AMD EPYC).", "r²SCAN+U single point (16 atoms, 192 k-points, spin-polarised): 47 s on 16 vCPUs (AMD EPYC).", "Together these used 25 vCPU-minutes."]}}